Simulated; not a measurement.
{"formula": "ZrCoRhZn", "space_group": "F-43m", "property": "Bader charges", "method": {"name": "r²SCAN, with Bader's analysis of the density", "program": "our DFT code", "known_error": "In our tests on over 100 crystals, our DFT code's and VASP's mean charges of an element differed by 0.01 e in the median, and by about 0.3 e at most, in perchlorates, where our DFT code's match a calculation with all the electrons."}, "notes": ["A Bader charge is not an oxidation state: in a salt it's usually smaller, and in an alloy it also counts how the atoms share the space.", "Our own script averages the atoms' charges, and gives any maximum of the density on a bond between two like atoms of a non-metal or metalloid to those atoms.", "Electrons between the atoms, as in an electride, count as an atom's unless the density has a maximum there.", "The remaining notes are on the crystal's structure and ground state.", "r²SCAN puts the magnetic metals Cr, Fe and Co too low in energy beside many of their compounds, so one that has been made can seem unstable, most of all where that element is among its competing phases.", "r²SCAN can give a metal moments that are too large, or that the real one lacks, and can choose the wrong order."], "caution": "The crystal's structure or ground state is in some doubt; see the notes after the results.", "values": {"mean_charges_e": {"Zr": 1.58, "Co": -0.46, "Rh": -1.21, "Zn": 0.09}, "mean_basin_volumes_Å3": {"Zr": 12.6, "Co": 14.3, "Rh": 19.2, "Zn": 12.7}}, "structure": {"cell": {"a": 6.17}, "sites": [["Zr", "4a", 0, 0, 0], ["Co", "4c", 0.25, 0.25, 0.25], ["Rh", "4d", 0.75, 0.75, 0.75], ["Zn", "4b", 0.5, 0.5, 0.5]], "relaxed_in": "r²SCAN", "starting_structure": "a calculated one from the Open Quantum Materials Database"}, "ground_state": {"method": "r²SCAN", "program": "our DFT code", "energy_above_hull_meV_per_atom": 60, "magnetic_order": "antiferromagnetic"}, "notes_on_the_results": {"notes": ["The remaining notes are on the crystal's structure and ground state.", "In its magnetic order, a distortion strains the crystal by up to 1.1%, which is averaged out in the structure that is given."]}, "run_times": {"this_property": ["Our DFT code, r²SCAN single point with Bader charges (16 atoms, 1,024 k-points, spin-polarised): 93 s on 16 vCPUs (AMD EPYC)."]}}